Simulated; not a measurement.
{"formula": "FePd2Pt", "space_group": "P2_1/m", "property": "Bader charges", "method": {"name": "r²SCAN, with Bader's analysis of the density", "program": "our DFT code", "known_error": "In our tests on over 100 crystals, our DFT code's and VASP's mean charges of an element differed by 0.01 e in the median, and by about 0.3 e at most, in perchlorates, where our DFT code's match a calculation with all the electrons."}, "notes": ["Sites are numbered by element in the order of the structure's list, and are given only where an element's atoms differ by 0.05 e or more.", "A Bader charge is not an oxidation state: in a salt it's usually smaller, and in an alloy it also counts how the atoms share the space.", "Our own script averages the atoms' charges, and gives any maximum of the density on a bond between two like atoms of a non-metal or metalloid to those atoms.", "Electrons between the atoms, as in an electride, count as an atom's unless the density has a maximum there.", "The values leave out spin–orbit coupling.", "The remaining notes are on the crystal's structure and ground state.", "r²SCAN puts the magnetic metals Cr, Fe and Co too low in energy beside many of their compounds, so one that has been made can seem unstable, most of all where that element is among its competing phases.", "r²SCAN can give a metal moments that are too large, or that the real one lacks, and can choose the wrong order."], "structure": {"cell": {"a": 5.454, "b": 3.871, "c": 5.51, "beta": 93.41}, "sites": [["Fe", "2e", 0.1454, 0.25, 0.3581], ["Pd", "2e", 0.1127, 0.25, 0.8602], ["Pd", "2e", 0.6229, 0.25, 0.8768], ["Pt", "2e", 0.6521, 0.25, 0.3903]], "relaxed_in": "r²SCAN", "starting_structure": "a calculated one from the Alexandria database"}, "values": {"mean_charges_e": {"Fe": 0.9, "Pd": -0.17, "Pt": -0.56}, "charges_of_unlike_sites_e": {"Pd1": -0.23, "Pd2": -0.1}, "mean_basin_volumes_Å3": {"Fe": 10.2, "Pd": 15.1, "Pt": 17.8}}, "ground_state": {"method": "r²SCAN", "program": "our DFT code", "energy_above_hull_meV_per_atom": 6, "magnetic_order": "ferromagnetic"}, "run_times": {"this_property": ["Our DFT code, r²SCAN single point with Bader charges (8 atoms, 756 k-points, spin-polarised): 75 s on 16 vCPUs (Intel Xeon)."]}}